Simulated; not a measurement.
{"formula": "Ba12Zn5In", "space_group": "Immm", "property": "orbital make-up of the electronic states", "method": {"name": "r²SCAN, with Löwdin's projections of the states", "program": "our DFT code", "known_error": "In our tests on 61 crystals, our DFT code and VASP agreed within 0.05 eV on a centre and 1 point on a share nine times in ten, but another choice of orbitals often changes a share by 10 to 60% of itself, and typically moves a centre by 0.1 eV, or by 0.3 for an early metal's d and 0.7 for a metal's p."}, "notes": ["Our DFT code projects the states on free atoms' orbitals, made orthogonal by Löwdin's method, and our own script averages over energy, so counts and shares are approximate.", "A shell's centre is the mean energy of the middle 80% of its filled states, over all its element's atoms, and its marks are the means around their 10% and 90% points. Its count includes its share of the bonds, so a formally empty shell has one too.", "In our tests against measurement (in arXiv:1505.05245 and arXiv:2007.11150), r²SCAN put the d states of Zn and Cd 1.6 to 3.2 eV too high.", "Energies are from the Fermi level, and states are counted down to −17 eV. A shell may have gaps between its marks, so its centre is a mean and needn't be a level. Weight in a distant band can pull a mark far out, and the centre too.", "Densities of states are of both spins, and are converged to about 5%, except beside narrow peaks and in dips. Those at the Fermi level are averaged over about 0.1 eV, so beside a steep edge they take in its tail.", "The rest of the states lies in shells that aren't named, such as most elements' outer s, or in no orbital, as between the atoms. Most metals' empty p shells aren't projected on, so their neighbours' counts and shares take in part of that weight.", "The empty d shell of Ba is projected on for the shares, and not for the counts.", "The d shell of Ba is wide enough to take in part of the neighbours' states, so its weight at the Fermi level can be too high.", "These states are calculated without spin–orbit coupling, which would split Ba 5p and In 5p.", "The remaining notes are on the crystal's structure and ground state.", "r²SCAN can give a metal moments that are too large, or that the real one lacks, and can choose the wrong order."], "values": {"filled_shells": {"Ba 5p": {"electrons_per_atom": 6.0, "centre_eV": -14.48, "lower_mark_eV": -14.7, "upper_mark_eV": -14.3}, "Zn 3d": {"electrons_per_atom": 10.0, "centre_eV": -7.23, "lower_mark_eV": -7.4, "upper_mark_eV": -7.0}, "In 5s": {"electrons_per_atom": 1.8, "centre_eV": -4.83, "lower_mark_eV": -5.0, "upper_mark_eV": -3.4}, "In 5p": {"electrons_per_atom": 3.5, "centre_eV": -0.74, "lower_mark_eV": -2.0, "upper_mark_eV": -0.2}}, "states_at_the_fermi_level_per_eV_per_atom": 0.92, "mean_states_per_eV_per_atom_in_ranges_from_the_fermi_level": {"−1.5 to 0 eV": 0.83, "−0.3 to 0 eV": 0.92, "0 to 0.3 eV": 0.9, "0 to 1.5 eV": 1.21}, "shares_at_the_fermi_level_percent": {"Ba 5d": 64, "In 5p": 10, "the rest": 26}, "states_at_the_fermi_level_per_eV_per_atom_of_its_element": {"Ba 5d": 0.88, "Zn 3d": 0.005, "In 5s": 0.04, "In 5p": 1.66}}, "structure": {"cell": {"a": 11.213, "b": 11.828, "c": 11.996}, "sites": [["Ba", "8l", 0, 0.1778, 0.2453], ["Ba", "8m", 0.3127, 0, 0.3349], ["Ba", "8n", 0.2703, 0.172, 0], ["Zn", "2a", 0, 0, 0], ["Zn", "4g", 0, 0.3381, 0], ["Zn", "4j", 0.5, 0, 0.1042], ["In", "2c", 0.5, 0.5, 0]], "relaxed_in": "r²SCAN", "starting_structure": "a calculated one from the Alexandria database"}, "ground_state": {"method": "r²SCAN", "program": "our DFT code", "energy_above_hull_meV_per_atom": 41, "magnetic_order": "ferromagnetic"}, "notes_on_the_results": {"notes": ["Within 1.5 eV of the Fermi level the density of states, per eV and atom and averaged over about 0.1 eV, is highest (1.54) at the upper end of that range. Within 1.5 eV of the Fermi level it is lowest (0.55) at −1.20 eV."]}, "run_times": {"this_property": ["Our DFT code, r²SCAN single point with density of states, 2 runs (18 atoms, 5×5×5 k-mesh, 8×8×8 k-mesh for the density of states, spin-polarised): 24 to 25 min each on 16 vCPUs (AMD EPYC).", "Of these, the runs added for the analysis of the shells (methods run: r²SCAN) used 6.7 vCPU-hours.", "Of these, the runs added for the analysis of the Fermi level (methods run: r²SCAN) used 6.3 vCPU-hours.", "A calculation may also rest on runs that weren't added for it."]}}